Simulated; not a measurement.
{"formula": "K2S2O7", "space_group": "C2/c", "property": "spin–orbit splittings at the band edges", "method": {"name": "r²SCAN with spin–orbit coupling", "program": "dft", "known_error": "In our tests on 11 semiconductors with no atom heavier than tellurium, r²SCAN's split-off energies were typically 5% under the measured ones (in Carrier and Wei, arXiv:cond-mat/0403409), while its gaps are usually too narrow, and its spin splittings have had only one test against measurement (Sakano et al., arXiv:1205.3005)."}, "notes": ["The bands, and so the gap, were made self-consistent with spin–orbit coupling, with no atom moved.", "The crystal has an inversion, which with time reversal keeps every level twofold, so no band's spins are split.", "Coordinates of k are in the reciprocal axes of the conventional cell.", "The remaining notes are on the crystal's structure and ground state.", "The gap in r²SCAN is typically 20 to 30% too narrow, by our tests."], "structure": {"cell": {"a": 12.314, "b": 7.306, "c": 7.285, "beta": 93.42}, "sites": [["K", "8f", 0.147, 0.148, 0.3564], ["S", "8f", 0.1026, 0.3189, 0.8604], ["O", "4e", 0, 0.5757, 0.25], ["O", "8f", 0.057, 0.2113, 0.0046], ["O", "8f", 0.1523, 0.2054, 0.7246], ["O", "8f", 0.1682, 0.473, 0.9229]], "relaxed_in": "r²SCAN", "starting_structure": "a measured one from the Crystallography Open Database"}, "values": {"r²SCAN_gap_without_the_coupling_eV": 6.28, "r²SCAN_gap_with_the_coupling_eV": 6.28, "valence_top_at": "near k = (0.33, 0.44, 0.25)", "conduction_bottom_at": "Γ", "valence_spin_splitting_meV": 0, "valence_spin_splitting_coefficient_α_eV_Å": 0, "conduction_spin_splitting_meV": 0, "conduction_spin_splitting_coefficient_α_eV_Å": 0}, "ground_state": {"method": "r²SCAN", "program": "dft", "energy_above_hull_meV_per_atom": 0, "magnetic_order": "none"}, "notes_on_the_results": {"notes": ["Without the coupling, neither edge is a threefold level that lies clear of the other bands, so no split-off energy is given."]}, "run_times": {"this_property": ["r²SCAN+SOC single point with band energies (22 atoms, 36 k-points, with a search for the band edges over many further k-points): 20 s on 16 vCPUs (AMD EPYC)."]}}